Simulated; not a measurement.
{"subject": "Diffusion of Sb in place of Si, with one Si vacancy, along the coincidence interface of tetragonal MoSi2(110) with Ta-terminated WC-type TaN(0001)", "series": ["Vacancies, alone or with a guest, diffusing along the coincidence interface of tetragonal MoSi2(110) with Ta-terminated WC-type TaN(0001), in which the moving element changes", "Diffusion of Sb in place of Si, with one Si vacancy, along interfaces of MoSi2 (C11b), in which the liner or cap changes"], "method": "Plane-wave PAW r²SCAN, at a cutoff of 510 eV, with no spin–orbit coupling, zero-point energy, tunnelling or entropy. The periodic cell has 135 sites and one defect, 9.0 Å from its images. Its size is fixed, as are the atoms at its second interface, 13.6 Å away through the MoSi2 and 11.1 Å on the other side. The perfect crystal's cell has 81 sites, and meshes that are about as dense. The perfect crystal's lowest form was also relaxed in r²SCAN in a cell of 432 sites. That changes its lowest energy by -0.36 eV in r²SCAN, -0.29 eV in PBEsol and -0.30 eV in RPBE, and the segregation energies count from there. The perfect crystal's barriers are still the smaller cell's. A learned potential proposed the defect's forms and the hops between them, some of several atoms at once, from 4.5 Å into the MoSi2, where heights are negative, to 1.0 Å beyond the interface. The guest wasn't tried on the sites of the TaN or inside that, where it may lie lower. An optimiser of ours then relaxed on r²SCAN's forces the forms that might be lowest, and the forms and saddles of the lowest routes, aiming at 0.03 eV/Å, on 6 k-points and with a Gaussian smearing of 0.25 eV. Those runs had no spin. It passed by those of the host's hops that the potential, corrected by the case's DFT results, put about 0.3 eV or more under their route's top. Hops in which atoms pass from site to site in a ring round the cell, or that take an antisite about half its width from the rest of the defect, were left out. Each relaxed hop was traced from end to end, in steps that move no atom by more than about 1 Å, so a short one may have no points but its ends and its top. No frequencies were calculated. Each energy is a single point on 34 k-points, with a search for lower electronic states, extrapolated from a smearing of 0.15 eV. There the program solves a few k-points and interpolates to the rest, and the search's trials take a coarser mesh. The other methods are such single points on r²SCAN's deciding structures, on 34 k-points, scaled to their own volume of MoSi2: PBEsol (480 eV, lengths × 0.9978) and RPBE (480 eV, lengths × 1.0101). Lengths, charges and moments are r²SCAN's. A route is a chain of hops that carries Sb on without end, at least partly along the named direction, and its migration barrier is its highest point over that defect's lowest form. A guest and its vacancy or extra atom travel together, within about half the cell's width, so routes on which they part are left out. Of the host's atoms only Si was sent from site to site, so forms and routes with antisites weren't sought, though any that turned up count. They could raise or lower the barrier. Each migration barrier counts from the lowest state in its own cell, so where the interface binds the mover it can have a higher one than the crystal and still carry more.", "known_errors": "In random cases without a gap, a second search, twice as hard and on another potential, changed the easiest direction's value by 0.03 eV on average (2% of the mean value), and by over 0.1 eV in 4 of 32, and the other direction's by 0.02 eV on average (1% of the mean value), and by over 0.1 eV in 3 of 32. In tests, mostly of metals' grain boundaries, a new search in a cell of about twice the area changed the easiest direction's value by 0.15 eV on average (8% of the mean value), and by over 0.1 eV in 7 of 12, and the other direction's by 0.13 eV on average (6% of the mean value), and by over 0.1 eV in 3 of 11. One ordered boundary or interface at 0 K isn't a real one, which is more disordered and has many routes. In MoSi2 and WSi2 a defect's energy can converge slowly with the cell's size. So a weak binding's sign may differ at a lower coverage. ", "lab_check": "This sort missed its lab check, of activation energies along wires' interfaces. Differences between liners or caps were off by 0.39 eV, or 128% of their measured size. Real liners and caps are often amorphous, and ours are crystals.", "clean_interface": {"method": "r²SCAN", "surface_cells_of_wire_and_partner": [4, 9], "angle_between_their_shortest_lattice_vectors_deg": 0.1, "wire_strain_percent": 0, "partner_principal_strains_percent": [2.8, 2.5], "wire_thickness_A": 13.6, "partner_thickness_A": 11.0, "wire_atoms_in_a_full_layer": 12, "wire_atoms_added_at_the_interface": 0, "wires_outer_layers": [{"atoms": 12, "spacing_from_the_partners_first_layer_A": 2.36}], "pairs_across_the_interface": {"Mo-N": {"shortest_A": 3.85}, "Mo-Ta": {"shortest_A": 2.56, "within_3.89_A": {"pairs_per_nm2": 24.0, "mean_A": 3.26}}, "Si-N": {"shortest_A": 3.72}, "Si-Ta": {"shortest_A": 2.53, "within_3.37_A": {"pairs_per_nm2": 25.4, "mean_A": 2.82}}}, "work_of_separation_J_m2": 4.58, "work_of_parting_one_layer_within_the_wire_J_m2": 3.77, "found_by": "learned potentials' searches over translations and the number of the wire's formula units, with the lowest forms relaxed in r²SCAN. The orientation and termination were chosen, and the interface was kept sharp."}, "in_the_perfect_crystal": [{"defect": "Sb in place of Si, with one Si vacancy", "searched": {"PET-MAD": {"starts": 42, "forms": 11, "paths": 18}, "r²SCAN": {"forms": 3, "paths": 2}}, "forms": [{"form": "A", "Sb": {"neighbours_A": {"Mo": [2.64, 2.64, 2.64, 2.64, 2.77], "Si": [2.78, 2.78, 2.78, 2.78, 3.22, 3.22, 3.22, 3.22]}, "next_atom_beyond_those_A": 3.99, "Voronoi_volume_A3": 16.2, "from_the_nearest_Si_site_A": 0.15, "Bader_charge_e": -0.09}, "emptiest_Si_site_before_it_was_emptied": {"neighbours_A": {"Si": [2.58, 2.63, 2.63, 2.63, 2.63, 3.2, 3.2, 3.2, 3.2], "Mo": [2.6, 2.6, 2.6, 2.6, 2.62]}, "next_atom_beyond_those_A": 4.11, "Voronoi_volume_A3": 13.4}, "nearest_atom_to_that_site_now_A": 2.42, "Sb_to_that_A": 2.42, "over_the_lowest_form_eV": {"r²SCAN": 0.0}}, {"form": "B", "Sb": {"neighbours_A": {"Mo": [2.6, 2.62, 2.72, 2.72, 2.86], "Si": [2.67, 2.67, 2.76, 2.82, 3.02, 3.02, 3.36, 3.36]}, "next_atom_beyond_those_A": 4.0, "Voronoi_volume_A3": 16.2, "from_the_nearest_Si_site_A": 0.24, "Bader_charge_e": -0.0}, "emptiest_Si_site_before_it_was_emptied": {"neighbours_A": {"Si": [2.58, 2.63, 2.63, 2.63, 2.63, 3.2, 3.2, 3.2, 3.2], "Mo": [2.6, 2.6, 2.6, 2.6, 2.62]}, "next_atom_beyond_those_A": 4.11, "Voronoi_volume_A3": 13.4}, "nearest_atom_to_that_site_now_A": 2.38, "Sb_to_that_A": 2.38, "over_the_lowest_form_eV": {"r²SCAN": 0.11}}, {"form": "C", "Sb": {"neighbours_A": {"Mo": [2.65, 2.66, 2.66, 2.7, 2.7], "Si": [2.68, 2.68, 2.7, 2.74, 2.74, 3.22, 3.22, 3.33]}, "next_atom_beyond_those_A": 4.02, "Voronoi_volume_A3": 14.7, "from_the_nearest_Si_site_A": 0.07, "Bader_charge_e": -0.09}, "emptiest_Si_site_before_it_was_emptied": {"neighbours_A": {"Si": [2.58, 2.63, 2.63, 2.63, 2.63, 3.2, 3.2, 3.2, 3.2], "Mo": [2.6, 2.6, 2.6, 2.6, 2.62]}, "next_atom_beyond_those_A": 4.11, "Voronoi_volume_A3": 13.4}, "nearest_atom_to_that_site_now_A": 2.47, "Sb_to_that_A": 3.14, "over_the_lowest_form_eV": {"r²SCAN": 0.6}}], "main_hops": [{"hop": 1, "between_forms": ["B", "B"], "atoms_that_move_A": [["Sb", 2.14]], "Sb_at_the_top": {"neighbours_A": {"Mo": [2.47, 2.47], "Si": [2.72, 2.72, 2.72, 2.72]}, "next_atom_beyond_those_A": 3.22, "Voronoi_volume_A3": 17.8, "Bader_charge_e": 0.09}, "top_over_its_two_ends_eV": {"r²SCAN": [0.73, 0.73]}, "top_over_the_lowest_form_eV": {"r²SCAN": 0.84}}, {"hop": 2, "between_forms": ["B", "C"], "atoms_that_move_A": [["Si", 2.46]], "Si_at_the_top": {"neighbours_A": {"Si": [2.35, 2.46], "Mo": [2.38, 2.46, 2.67], "Sb": [2.8]}, "next_atom_beyond_those_A": 3.03, "Voronoi_volume_A3": 16.4, "Bader_charge_e": -0.01}, "top_over_its_two_ends_eV": {"r²SCAN": [0.85, 0.37]}, "top_over_the_lowest_form_eV": {"r²SCAN": 0.97}}], "lowest_route_in_any_direction": {"hops_in_a_repeat": 10, "repeat_A": 4.53, "highest_hop": 2, "migration_barrier_eV": {"r²SCAN": 0.97, "PBEsol": 0.97, "RPBE": 0.89}}}], "at_the_interface": [{"defect": "Sb in place of Si, with one Si vacancy", "searched": {"PET-MAD": {"starts": 272, "forms": 225, "paths": 463}, "r²SCAN": {"forms": 93, "paths": 56, "further_tops_looked_at": 35}}, "forms": [{"form": "A", "Sb": {"height_A": -1.0, "neighbours_A": {"Mo": [2.69, 2.74, 2.75, 2.78], "Ta": [2.8, 2.8, 3.02], "Si": [2.9, 2.95, 2.96, 2.97, 3.15]}, "next_atom_beyond_those_A": 3.51, "Voronoi_volume_A3": 16.8, "from_the_nearest_Si_site_A": 0.18, "Bader_charge_e": -0.36}, "emptiest_Si_site_before_it_was_emptied": {"height_A": -1.43, "neighbours_A": {"Mo": [2.44, 2.58, 2.62, 2.69], "Si": [2.45, 2.52, 2.58, 2.65, 3.02, 3.04], "Ta": [2.53]}, "next_atom_beyond_those_A": 3.84, "Voronoi_volume_A3": 13.2}, "nearest_atom_to_that_site_now_A": 1.78, "Sb_to_that_A": 4.49, "host_atoms_well_off_their_sites": 1, "over_the_lowest_form_eV": {"r²SCAN": 0.0}}, {"form": "B", "Sb": {"height_A": -0.96, "neighbours_A": {"Mo": [2.65, 2.66, 2.76, 2.93], "Ta": [2.73, 2.86, 2.96], "Si": [2.79, 2.95, 3.02, 3.27]}, "next_atom_beyond_those_A": 3.5, "Voronoi_volume_A3": 17.9, "from_the_nearest_Si_site_A": 0.3, "Bader_charge_e": -0.39}, "emptiest_Si_site_before_it_was_emptied": {"height_A": -1.08, "neighbours_A": {"Si": [2.5, 2.58, 2.69, 2.73], "Mo": [2.55, 2.64, 2.65, 2.72], "Ta": [2.64, 2.85]}, "next_atom_beyond_those_A": 3.28, "Voronoi_volume_A3": 14.3}, "nearest_atom_to_that_site_now_A": 2.05, "Sb_to_that_A": 2.23, "over_the_lowest_form_eV": {"r²SCAN": 0.06}}, {"form": "C", "Sb": {"height_A": -3.27, "neighbours_A": {"Mo": [2.62, 2.63, 2.69, 2.73, 2.83], "Si": [2.66, 2.7, 2.75, 2.8, 2.88, 3.17, 3.31, 3.36]}, "next_atom_beyond_those_A": 3.99, "Voronoi_volume_A3": 16.0, "from_the_nearest_Si_site_A": 0.23, "Bader_charge_e": -0.03}, "emptiest_Si_site_before_it_was_emptied": {"height_A": -1.11, "neighbours_A": {"Mo": [2.58, 2.58, 2.61, 2.71], "Si": [2.58, 2.65, 2.68, 2.7, 3.24, 3.27], "Ta": [2.66, 2.85, 3.27]}, "next_atom_beyond_those_A": 3.79, "Voronoi_volume_A3": 14.3}, "nearest_atom_to_that_site_now_A": 2.37, "Sb_to_that_A": 2.45, "over_the_lowest_form_eV": {"r²SCAN": 1.06}}, {"form": "D", "Sb": {"height_A": -1.02, "neighbours_A": {"Mo": [2.65, 2.68, 2.75, 2.76], "Si": [2.66, 2.71, 2.85, 2.85], "Ta": [2.76, 2.81]}, "next_atom_beyond_those_A": 3.22, "Voronoi_volume_A3": 15.6, "from_the_nearest_Si_site_A": 0.1, "Bader_charge_e": -0.33}, "emptiest_Si_site_before_it_was_emptied": {"height_A": -1.11, "neighbours_A": {"Mo": [2.54, 2.6, 2.63, 2.65], "Si": [2.57, 2.69, 2.69, 2.78, 3.21, 3.29], "Ta": [2.67, 2.84, 3.23]}, "next_atom_beyond_those_A": 3.78, "Voronoi_volume_A3": 14.4}, "nearest_atom_to_that_site_now_A": 2.18, "Sb_to_that_A": 4.45, "over_the_lowest_form_eV": {"r²SCAN": 1.56}}, {"form": "E", "Sb": {"height_A": -1.33, "neighbours_A": {"Mo": [2.6, 2.66, 2.71, 2.71], "Si": [2.64, 2.71, 2.83, 3.05, 3.11], "Ta": [2.89, 3.0]}, "next_atom_beyond_those_A": 3.43, "Voronoi_volume_A3": 16.8, "from_the_nearest_Si_site_A": 0.24, "Bader_charge_e": -0.2}, "emptiest_Si_site_before_it_was_emptied": {"height_A": -3.44, "neighbours_A": {"Mo": [2.59, 2.6, 2.61, 2.61, 2.62], "Si": [2.6, 2.61, 2.63, 2.64, 2.65, 3.06, 3.21, 3.23, 3.31]}, "next_atom_beyond_those_A": 4.01, "Voronoi_volume_A3": 13.4}, "nearest_atom_to_that_site_now_A": 2.41, "Sb_to_that_A": 2.41, "over_the_lowest_form_eV": {"r²SCAN": 1.59}}, {"form": "F", "Sb": {"height_A": -1.03, "neighbours_A": {"Si": [2.65, 2.67, 2.78, 2.85], "Mo": [2.67, 2.69, 2.74, 2.74], "Ta": [2.79, 2.8]}, "next_atom_beyond_those_A": 3.2, "Voronoi_volume_A3": 15.5, "from_the_nearest_Si_site_A": 0.06, "Bader_charge_e": -0.33}, "emptiest_Si_site_before_it_was_emptied": {"height_A": -3.42, "neighbours_A": {"Mo": [2.54, 2.6, 2.6, 2.61, 2.63], "Si": [2.58, 2.6, 2.62, 2.66, 2.69, 3.21, 3.21, 3.31, 3.31]}, "next_atom_beyond_those_A": 4.09, "Voronoi_volume_A3": 13.5}, "nearest_atom_to_that_site_now_A": 2.44, "Sb_to_that_A": 4.17, "over_the_lowest_form_eV": {"r²SCAN": 1.97}}], "main_hops": [{"hop": 1, "between_forms": ["E", "C"], "atoms_that_move_A": [["Sb", 2.21]], "Sb_at_the_top": {"height_A": -2.13, "neighbours_A": {"Mo": [2.49, 2.51, 2.84], "Si": [2.63, 2.65, 2.75, 2.9]}, "next_atom_beyond_those_A": 3.19, "Voronoi_volume_A3": 17.9, "Bader_charge_e": 0.05}, "top_over_its_two_ends_eV": {"r²SCAN": [0.6, 1.13]}, "top_over_the_lowest_form_eV": {"r²SCAN": 2.19}}, {"hop": 2, "between_forms": ["F", "one that isn't listed"], "atoms_that_move_A": [["Si", 2.32]], "Si_at_the_top": {"height_A": -3.2, "neighbours_A": {"Mo": [2.38, 2.39, 2.8], "Si": [2.48, 2.58, 2.71, 2.86]}, "next_atom_beyond_those_A": 3.05, "Voronoi_volume_A3": 16.4, "Bader_charge_e": 0.07}, "top_over_the_lowest_form_eV": {"r²SCAN": 2.33}}, {"hop": 3, "between_forms": ["one that isn't listed", "one that isn't listed"], "atoms_that_move_A": [["Si", 1.89]], "Si_at_the_top": {"height_A": -1.41, "neighbours_A": {"Mo": [2.34, 2.35, 2.87], "Si": [2.43, 2.52], "Ta": [2.66]}, "next_atom_beyond_those_A": 3.04, "Voronoi_volume_A3": 16.1, "Bader_charge_e": -0.15}, "top_over_the_lowest_form_eV": {"r²SCAN": 2.34}}, {"hop": 4, "between_forms": ["D", "F"], "atoms_that_move_A": [["Si", 2.44]], "Si_at_the_top": {"height_A": -2.13, "neighbours_A": {"Mo": [2.37, 2.37], "Si": [2.45, 2.46]}, "next_atom_beyond_those_A": 2.73, "Voronoi_volume_A3": 16.4, "Bader_charge_e": 0.06}, "top_over_its_two_ends_eV": {"r²SCAN": [0.83, 0.41]}, "top_over_the_lowest_form_eV": {"r²SCAN": 2.38}}], "lowest_route_along_[-111]": {"hops_in_a_repeat": 22, "repeat_A": {"[-111]": 4.54, "the normal to [-111]": 7.84}, "highest_hop": 4, "migration_barrier_eV": {"r²SCAN": 2.38, "PBEsol": 2.35, "RPBE": 2.25}}, "lowest_route_along_the_normal_to_[-111]": {"hops_in_a_repeat": 22, "repeat_A": {"[-111]": 4.54, "the normal to [-111]": 7.84}, "highest_hop": 4, "migration_barrier_eV": {"r²SCAN": 2.38, "PBEsol": 2.35, "RPBE": 2.25}}}], "result": {"in the perfect crystal": {"migration_barrier_eV": {"r²SCAN": 0.97, "PBEsol": 0.97, "RPBE": 0.89}}, "along [-111]": {"migration_barrier_eV": {"r²SCAN": 2.38, "PBEsol": 2.35, "RPBE": 2.25}}, "along the normal to [-111]": {"migration_barrier_eV": {"r²SCAN": 2.38, "PBEsol": 2.35, "RPBE": 2.25}}, "segregation_energy_eV_negative_if_bound": {"r²SCAN": -1.44, "PBEsol": -1.45, "RPBE": -1.38}, "easiest_top_over_the_lowest_state_in_the_perfect_crystal_eV": {"r²SCAN": 0.94, "PBEsol": 0.91, "RPBE": 0.87}, "easiest_direction_less_the_perfect_crystal_eV": {"r²SCAN": 1.41, "PBEsol": 1.38, "RPBE": 1.36}, "agreement": "The methods agree on the sign. In r²SCAN, PBEsol and RPBE the migration barrier is higher along the interface. They span 0.05 eV, or 4% of the largest.", "with_the_segregation_energy_counted": {"about": "That difference plus the segregation energy is the change in the activation energy of the flux that this defect carries, while it's dilute and in equilibrium with the perfect crystal. A strongly bound one soon fills its sites, and then gains less. Another defect may carry more.", "easiest_direction_less_the_perfect_crystal_eV": {"r²SCAN": -0.03, "PBEsol": -0.07, "RPBE": -0.02}, "agreement": "In PBEsol that flux has a lower activation energy along the interface. In r²SCAN and RPBE the difference is within 0.05 eV of zero. They span 0.05 eV, or 71% of the largest."}, "log10_rates": {"about": "The common logarithm of (kT/h) exp(−E/kT), per second, with that migration barrier as E. The prefactor is assumed, and entropies and correlation are left out, so it may be off by a few powers of ten. It's for a defect that is already there.", "at_100_C": {"easiest direction": {"r²SCAN": -19.3, "PBEsol": -18.8, "RPBE": -17.5, "spread": 1.8}, "perfect crystal": {"r²SCAN": -0.2, "PBEsol": -0.2, "RPBE": 0.9, "spread": 1.1}}, "at_400_C": {"easiest direction": {"r²SCAN": -4.7, "PBEsol": -4.4, "RPBE": -3.7, "spread": 1.0}, "perfect crystal": {"r²SCAN": 5.9, "PBEsol": 5.9, "RPBE": 6.5, "spread": 0.6}}}}, "structures": {"of": "Sb in place of Si, with one Si vacancy, at the interface, relaxed in r²SCAN", "cell_A": [[9.0347, 0.0, 0.0], [4.4959, 7.8367, 0.0], [-0.1181, 0.2051, 24.6637]], "interface_at_z_A": 12.33, "symbols": "Mo Mo Mo Mo N N N N N N N N N Ta Ta Ta Ta Ta Ta Ta Ta Ta Si Si Si Si Si Si Si Si Mo Mo Mo Mo Mo Mo Mo Mo Mo Mo Mo Mo Mo Mo Mo Mo Mo Mo Mo Mo Ta Ta Ta Ta Ta Ta Ta Ta Ta N N N N N N N N N Ta Ta Ta Ta Ta Ta Ta Ta Ta N N N N N N N N N Ta Ta Ta Ta Ta Ta Ta Ta Ta Si Si Si Si Si Si Si Si Si Si Si Si Si Si Si Si Si Si Si Si Si Si Si Si Si Si Si Si Si Si Si Si Si Si Si Si Si Si Sb", "lowest_form_A": [[8.52, 0.36, 24.51], [4.01, 0.33, 24.52], [10.94, 4.19, 24.5], [6.29, 4.3, 24.5], [7.55, 7.9, 20.69], [6.04, 5.26, 20.69], [4.55, 2.67, 20.67], [4.52, 7.89, 20.7], [3.02, 5.26, 20.65], [1.53, 2.68, 20.65], [10.58, 7.89, 20.66], [9.0, 5.3, 20.58], [7.56, 2.65, 20.66], [9.07, 7.04, 22.06], [7.54, 4.37, 22.05], [6.1, 1.79, 22.21], [6.05, 6.99, 22.22], [4.49, 4.33, 22.14], [3.07, 1.87, 22.11], [12.07, 6.96, 22.11], [10.45, 4.49, 22.0], [9.12, 1.79, 22.11], [1.76, 1.58, 24.41], [8.51, 3.01, 24.38], [6.4, 1.42, 0.06], [4.11, 2.88, 24.4], [4.08, 5.66, 24.41], [10.72, 6.9, 24.38], [8.62, 5.54, 24.27], [6.46, 6.65, 0.06], [5.27, 6.01, 2.1], [9.81, 6.0, 2.05], [3.04, 2.08, 2.08], [7.56, 2.11, 2.08], [6.42, 4.05, 4.34], [10.93, 4.05, 4.34], [4.17, 0.13, 4.36], [8.68, 0.14, 4.34], [7.55, 2.09, 6.6], [3.03, 2.09, 6.61], [9.8, 6.02, 6.6], [5.28, 6.0, 6.6], [8.71, 0.14, 8.84], [4.17, 0.14, 8.85], [10.91, 4.08, 8.86], [6.4, 4.03, 8.83], [5.36, 5.88, 11.14], [9.7, 5.86, 11.14], [3.0, 2.4, 11.16], [7.52, 2.11, 11.13], [9.12, 7.01, 13.59], [7.54, 4.44, 13.41], [6.01, 1.83, 13.49], [5.98, 7.03, 13.58], [4.46, 4.4, 13.48], [3.06, 1.67, 13.63], [12.06, 7.05, 13.35], [10.65, 4.39, 13.5], [9.11, 1.85, 13.5], [7.54, 7.84, 15.05], [6.03, 5.28, 14.94], [4.54, 2.67, 14.98], [4.52, 7.91, 14.96], [3.04, 5.28, 14.95], [1.54, 2.67, 14.98], [10.57, 7.91, 14.96], [9.07, 5.28, 14.94], [7.55, 2.67, 14.91], [9.05, 7.01, 16.4], [7.55, 4.41, 16.34], [6.06, 1.8, 16.37], [6.03, 7.01, 16.41], [4.54, 4.41, 16.37], [3.04, 1.79, 16.41], [12.06, 7.03, 16.34], [10.56, 4.41, 16.36], [9.06, 1.8, 16.37], [7.53, 7.89, 17.84], [6.04, 5.28, 17.81], [4.55, 2.67, 17.83], [4.52, 7.89, 17.82], [3.03, 5.29, 17.8], [1.53, 2.66, 17.81], [10.56, 7.9, 17.81], [9.05, 5.27, 17.79], [7.55, 2.66, 17.8], [9.04, 7.02, 19.23], [7.54, 4.41, 19.22], [6.06, 1.79, 19.26], [6.03, 7.02, 19.28], [4.54, 4.41, 19.25], [3.04, 1.79, 19.26], [12.06, 7.02, 19.24], [10.55, 4.41, 19.21], [9.07, 1.79, 19.24], [7.56, 7.33, 2.15], [0.77, 0.79, 2.08], [12.05, 7.32, 2.09], [5.27, 0.77, 2.15], [5.29, 3.41, 2.08], [3.03, 4.7, 2.06], [9.83, 3.4, 2.04], [7.55, 4.71, 2.07], [8.69, 5.36, 4.35], [6.39, 6.66, 4.38], [4.16, 5.36, 4.37], [10.92, 6.65, 4.34], [6.44, 1.45, 4.37], [4.14, 2.74, 4.35], [1.92, 1.45, 4.36], [8.68, 2.74, 4.37], [9.82, 3.4, 6.63], [7.53, 4.69, 6.6], [5.29, 3.4, 6.61], [3.01, 4.7, 6.64], [12.07, 7.32, 6.63], [5.29, 0.79, 6.63], [7.55, 7.33, 6.64], [0.77, 0.78, 6.66], [1.9, 1.48, 8.99], [8.67, 2.73, 8.88], [6.43, 1.41, 8.91], [4.15, 2.74, 8.93], [4.14, 5.37, 8.93], [10.94, 6.65, 8.93], [8.68, 5.38, 8.82], [6.38, 6.65, 8.85], [0.17, 0.34, 11.36], [5.98, 0.27, 11.26], [5.32, 3.33, 11.19], [3.0, 4.97, 11.22], [9.76, 3.35, 11.2], [7.55, 4.65, 10.88], [7.56, 7.56, 11.33]], "top_of_the_easiest_route_A": [[8.52, 0.36, 24.51], [4.01, 0.33, 24.52], [10.94, 4.19, 24.5], [6.29, 4.3, 24.5], [7.55, 7.9, 20.69], [6.04, 5.26, 20.69], [4.55, 2.67, 20.67], [4.52, 7.89, 20.7], [3.02, 5.26, 20.65], [1.53, 2.68, 20.65], [10.58, 7.89, 20.66], [9.0, 5.3, 20.58], [7.56, 2.65, 20.66], [9.07, 7.04, 22.06], [7.54, 4.37, 22.05], [6.1, 1.79, 22.21], [6.05, 6.99, 22.22], [4.49, 4.33, 22.14], [3.07, 1.87, 22.11], [12.07, 6.96, 22.11], [10.45, 4.49, 22.0], [9.12, 1.79, 22.11], [1.76, 1.58, 24.41], [8.51, 3.01, 24.38], [6.4, 1.42, 0.06], [4.11, 2.88, 24.4], [4.08, 5.66, 24.41], [10.72, 6.9, 24.38], [8.62, 5.54, 24.27], [6.46, 6.65, 0.06], [5.26, 6.01, 2.09], [9.8, 6.0, 2.03], [3.03, 2.08, 2.06], [7.56, 2.11, 2.08], [6.4, 4.06, 4.32], [10.91, 4.06, 4.31], [4.16, 0.12, 4.34], [8.66, 0.14, 4.32], [7.53, 2.09, 6.58], [2.98, 2.07, 6.54], [9.77, 6.02, 6.57], [5.25, 6.02, 6.57], [8.66, 0.14, 8.83], [4.14, 0.1, 8.88], [10.87, 4.08, 8.87], [6.44, 4.09, 8.78], [5.21, 5.95, 11.1], [9.79, 5.97, 11.13], [2.87, 2.23, 11.17], [7.52, 2.03, 11.13], [9.12, 7.02, 13.6], [7.56, 4.42, 13.43], [6.07, 1.83, 13.54], [5.98, 7.03, 13.59], [4.48, 4.39, 13.47], [3.11, 1.7, 13.65], [12.08, 7.08, 13.42], [10.65, 4.39, 13.52], [9.13, 1.85, 13.5], [7.55, 7.84, 15.05], [6.04, 5.28, 14.94], [4.56, 2.68, 15.01], [4.54, 7.91, 14.98], [3.07, 5.27, 14.94], [1.56, 2.67, 14.98], [10.59, 7.91, 14.98], [9.09, 5.29, 14.96], [7.58, 2.67, 14.93], [9.06, 7.01, 16.4], [7.56, 4.41, 16.35], [6.07, 1.8, 16.39], [6.05, 7.01, 16.41], [4.56, 4.41, 16.37], [3.06, 1.79, 16.42], [12.08, 7.03, 16.37], [10.58, 4.41, 16.37], [9.08, 1.8, 16.38], [7.54, 7.89, 17.84], [6.05, 5.28, 17.82], [4.56, 2.67, 17.84], [4.54, 7.89, 17.82], [3.04, 5.28, 17.8], [1.54, 2.66, 17.82], [10.57, 7.9, 17.82], [9.06, 5.28, 17.8], [7.56, 2.66, 17.81], [9.05, 7.02, 19.24], [7.54, 4.41, 19.22], [6.06, 1.79, 19.27], [6.04, 7.02, 19.28], [4.54, 4.41, 19.26], [3.04, 1.79, 19.26], [12.07, 7.02, 19.25], [10.56, 4.41, 19.22], [9.07, 1.79, 19.25], [7.55, 7.33, 2.14], [0.76, 0.79, 2.07], [12.04, 7.32, 2.08], [5.26, 0.77, 2.14], [5.28, 3.41, 2.07], [3.02, 4.7, 2.05], [9.82, 3.4, 2.03], [7.54, 4.71, 2.07], [8.67, 5.36, 4.32], [6.37, 6.66, 4.35], [4.13, 5.36, 4.36], [10.9, 6.65, 4.33], [6.42, 1.45, 4.36], [4.13, 2.74, 4.33], [1.9, 1.46, 4.35], [8.66, 2.74, 4.35], [9.8, 3.41, 6.62], [7.52, 4.7, 6.56], [5.24, 3.39, 6.64], [2.99, 4.65, 6.63], [12.03, 7.33, 6.57], [5.23, 0.82, 6.65], [7.52, 7.34, 6.6], [0.75, 0.8, 6.59], [1.96, 1.51, 8.87], [8.66, 2.73, 8.87], [6.34, 1.51, 8.86], [4.67, 3.43, 10.2], [4.11, 5.37, 8.78], [10.86, 6.66, 8.8], [8.67, 5.37, 8.84], [6.35, 6.68, 8.8], [0.61, 0.73, 11.16], [11.95, 7.29, 10.87], [5.25, 0.93, 11.19], [2.94, 4.8, 11.28], [9.67, 3.44, 11.2], [7.42, 4.56, 10.92], [7.51, 7.34, 11.31]]}, "run_times": ["search for forms and paths on the learned potential PET-MAD, 2 runs (134 atoms): 34 to 2,578 s each on 16 vCPUs (AMD EPYC, Intel Xeon 6975P-C).", "r²SCAN relaxations of forms, paths and saddles in the DFT code, 40 runs (134 atoms): 12 to 227 s each on one H100.", "force constants on the learned potential PET-MAD, from which DFT's optimiser starts, 33 runs (134 atoms): 32 to 417 s each on 8 vCPUs (AMD EPYC, AMD EPYC 9755, Intel Xeon).", "search for forms and paths on the learned potential PET-MAD, 25 runs (80 to 134 atoms): 2 to 728 s each on 8 vCPUs (AMD EPYC, AMD EPYC 9755, Intel Xeon).", "r²SCAN single point, with a search for lower electronic states, in the DFT code, 12 runs (134 to 432 atoms): 44 to 69 s each on one H100.", "PBEsol stresses of the perfect crystal, for its lattice, in the DFT code (3 atoms): 20 s on 16 vCPUs (AMD EPYC).", "PBEsol single point, with a search for lower electronic states, in the DFT code, 6 runs (134 to 432 atoms): 25 to 35 s each on one H100.", "RPBE stresses of the perfect crystal, for its lattice, in the DFT code (3 atoms): 19 s on 16 vCPUs (AMD EPYC).", "RPBE single point, with a search for lower electronic states, in the DFT code, 6 runs (134 to 432 atoms): 27 to 34 s each on one H100.", "r²SCAN single point, with a search for lower electronic states, in the DFT code (135 atoms): 53 s on one H200.", "PBEsol single point, with a search for lower electronic states, in the DFT code (135 atoms): 27 s on one H200.", "RPBE single point, with a search for lower electronic states, in the DFT code (135 atoms): 31 s on one H200.", "r²SCAN relaxations of forms, paths and saddles in the DFT code, 5 runs (80 atoms): 200 to 410 s each on 8 vCPUs (AMD EPYC, AMD EPYC 9755).", "r²SCAN single point, with a search for lower electronic states, in the DFT code, 8 runs (80 to 81 atoms): 231 to 424 s each on 8 vCPUs (AMD EPYC, AMD EPYC 9755).", "PBEsol single point, with a search for lower electronic states, in the DFT code, 5 runs (80 to 81 atoms): 78 to 242 s each on 8 vCPUs (AMD EPYC, AMD EPYC 9755).", "RPBE single point, with a search for lower electronic states, in the DFT code, 5 runs (80 to 81 atoms): 99 to 191 s each on 8 vCPUs (AMD EPYC, AMD EPYC 9755).", "r²SCAN relaxation (80 atoms): 69 s on 8 vCPUs (AMD EPYC 9755).", "rev-vdW-DF2 stresses of the perfect crystal, for its lattice, in the DFT code (3 atoms): 36 s on 16 vCPUs (Intel Xeon).", "rev-vdW-DF2 single point, with a search for lower electronic states, in the DFT code, 2 runs (80 to 81 atoms): 112 to 171 s each on 8 vCPUs (AMD EPYC, AMD EPYC 9755).", "r²SCAN relaxation (431 atoms): 15 s on one H100.", "rev-vdW-DF2 single point, with a search for lower electronic states, in the DFT code, 2 runs (431 to 432 atoms): 26 to 34 s each on one H100."]}